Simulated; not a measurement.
{"material": "amorphous La₀.₅Si₀.₅O₁.₅N₀.₁₇ on monolayer MoTe₂", "family": "amorphous insulators on monolayer channels", "design": {"channel": "MoTe2", "host": "Si", "guest": "La", "share": 0.5, "nitrogen": 0.1}, "what": "one periodic stack of amorphous La₀.₅Si₀.₅O₁.₅N₀.₁₇ and monolayer MoTe₂, with two interfaces", "formula": "La27Mo12H8N9O85Si27Te24", "method": "A stack is periodic, with one perfect trigonal prismatic sheet of 12 formula units between the two faces of a film of the insulator. The film was melted and quenched alone by the learned potential PET-MAD, with every mass set to 25 u, and four hydrogens on each face, which extra anions balance (two H₂O in an oxide). Restraints kept it within 21 Å, the anions apart, and each hydrogen on an anion near its face. That potential, with D3's dispersion, laid the sheet on the film and set the stack's height. Then r²SCAN+rVV10 relaxed its atoms for up to about eight steps at Γ, and r²SCAN at one other k-point lined up the sheet and the film's middle by the potentials at their atoms. The insulator's edges are medians over 6 cells of the glass alone, which PET-MAD quenched and r²SCAN relaxed. They are from PBE0 with 1/ε∞ of exact exchange, in one snapshot of PET-MAD's zero-point and 300 K vibrations. The sheet is cut from the 2H crystal, as r²SCAN+rVV10 relaxes that. Its edges are the free sheet's in HSE06, each moved as spin–orbit coupling moves r²SCAN's. The code is our DFT code, but for the crystal, the spin–orbit shifts and the glass's ε∞, which are VASP's.", "check_against_measurements": {"summary": "This method failed its check, against 20 barriers for holes by photoemission on MoS₂ and WS₂ of one or more layers. A change of insulator was 1.31 eV off (root mean square), where 0.5 was allowed and predicting no change gives 1.28. The values were 1.0 eV off, and the worst, one each of TiO₂ and ZnO, 2.5 eV. Three changes of channel on silica were 0.95 eV off, against 0.57. Six conduction edges by internal photoemission were from 0.4 eV too low to 1.4 eV too high. These figures are from before hydrogen was tethered to the anions in the melt. The channel's gap, which the barrier for electrons subtracts, is unchecked, as are the density, the permittivity and the bonds.", "properties": {}}, "caveats": ["The barriers rest on the dipoles of the film's faces, which the potential and the assumed amount of hydrogen set, and the standard errors leave that out. The potential feels no long-range field, and nothing keeps a film unpolarised. So a stack's barriers are for the film's middle, between faces whose own can differ by 2 eV. An insulator that is grown on a sheet may meet it quite differently, and its screening of the sheet's gap isn't included.", "A stack has a gap if r²SCAN gives it over 0.3 eV at its one k-point. The others are averaged in, and the mean is unsound if they are the majority.", "By our own rule, a cell is partly crystallised if its cations' strongest Bragg peak is over half a perfect crystal's. Glassy ones have 0.15 to 0.4 of it, and some lie between.", "The hybrid's gaps of these glasses can miss those of real films by about 2 eV either way. Silica's is 9.9 eV against a measured 8.9 (Afanas'ev and Stesmans, 2000).", "The quick quench leaves defects in some films, such as molecules of water, or silicon with under four anions."], "against_photoemission": "This very pair wasn't compared. In the check's SiO₂ on multilayer MoTe₂, the insulator's conduction edge over the channel's valence edge is 0.28 eV below one group's measured value. Nitrogen moves the valence edge, and this design may miss by another amount.", "this_stack": {"electron_barrier_ev": 2.792, "hole_barrier_ev": 1.55, "r2scan_gap_at_one_k_point_ev": 1.39}, "mean_of_all_stacks": {"electron_barrier_ev": 2.622, "hole_barrier_ev": 1.726, "percent_with_a_gap": 100.0}, "partly_crystallised": false, "strongest_bragg_peak_of_the_cations": 0.159, "closest_pair_across_without_hydrogen": {"atoms": "Te–O", "angstrom": 3.01}, "hydrogens_on_no_anion": 0, "oxygens_with_two_or_more_hydrogens": 0, "silicons_with_under_four_anions": 0, "quench_ps": 15.0, "structure_from_learned_potential": {"lattice_angstrom": [[12.271, 0.0, 0.0], [-6.135, 10.627, 0.0], [0.0, 0.0, 26.922]], "sites_fractional": [["Mo", 0.1776, 0.6853, 0.0629], ["Te", 0.8452, 0.3517, 0.9975], ["Te", 0.846, 0.351, 0.1316], ["Mo", 0.344, 0.0182, 0.0628], ["Te", 0.0103, 0.6832, 0.9965], ["Te", 0.013, 0.6876, 0.1301], ["Mo", 0.1761, 0.182, 0.0633], ["Te", 0.8442, 0.8503, 0.9955], ["Te", 0.8461, 0.8519, 0.1293], ["Mo", 0.3463, 0.5188, 0.0632], ["Te", 0.0082, 0.1819, 0.9976], ["Te", 0.0096, 0.1813, 0.1297], ["Mo", 0.5108, 0.8504, 0.0621], ["Te", 0.1775, 0.5167, 0.9965], ["Te", 0.1792, 0.5186, 0.1288], ["Mo", 0.5134, 0.3517, 0.065], ["Te", 0.1771, 0.0175, 0.9952], ["Te", 0.1771, 0.0169, 0.1298], ["Mo", 0.6791, 0.6852, 0.0632], ["Te", 0.3461, 0.3501, 0.999], ["Te", 0.3434, 0.3502, 0.1303], ["Mo", 0.8428, 0.0156, 0.0629], ["Te", 0.5117, 0.6832, 0.9958], ["Te", 0.5128, 0.6859, 0.1289], ["Mo", 0.6791, 0.1852, 0.064], ["Te", 0.3432, 0.8508, 0.9961], ["Te", 0.3454, 0.852, 0.1291], ["Mo", 0.8467, 0.5183, 0.0646], ["Te", 0.5125, 0.1858, 0.9973], ["Te", 0.5104, 0.1829, 0.1302], ["Mo", 0.0115, 0.8517, 0.0624], ["Te", 0.6803, 0.5166, 0.9982], ["Te", 0.6798, 0.5201, 0.1314], ["Mo", 0.0102, 0.3497, 0.0638], ["Te", 0.6771, 0.0184, 0.9959], ["Te", 0.6766, 0.0151, 0.1294], ["Si", 0.2689, 0.0346, 0.4443], ["O", 0.8586, 0.2419, 0.7671], ["Si", 0.4694, 0.7053, 0.3042], ["O", 0.1577, 0.0819, 0.4433], ["Si", 0.5413, 0.0487, 0.6279], ["Si", 0.6883, 0.3183, 0.5822], ["La", 0.2581, 0.8215, 0.7919], ["N", 0.9851, 0.0268, 0.2874], ["O", 0.8122, 0.0538, 0.8656], ["Si", 0.3534, 0.241, 0.7711], ["N", 0.2417, 0.5585, 0.5037], ["La", 0.8271, 0.124, 0.5962], ["O", 0.769, 0.7599, 0.8115], ["O", 0.0578, 0.6207, 0.2496], ["Si", 0.5116, 0.1756, 0.7157], ["Si", 0.2547, 0.5354, 0.8091], ["La", 0.3646, 0.3603, 0.8734], ["O", 0.9947, 0.2452, 0.2463], ["Si", 0.6159, 0.4938, 0.41], ["O", 0.7063, 0.0834, 0.5219], ["O", 0.1681, 0.9994, 0.6083], ["O", 0.0813, 0.8464, 0.2795], ["O", 0.5629, 0.6693, 0.3374], ["O", 0.8859, 0.8615, 0.6974], ["N", 0.1385, 0.3483, 0.4343], ["N", 0.9881, 0.9114, 0.509], ["Si", 0.0288, 0.6935, 0.2923], ["N", 0.4106, 0.1436, 0.4616], ["O", 0.0798, 0.4156, 0.3337], ["O", 0.9717, 0.8777, 0.8718], ["N", 0.6951, 0.1823, 0.23], ["O", 0.5842, 0.5236, 0.5319], ["La", 0.4764, 0.9868, 0.5011], ["O", 0.8934, 0.1826, 0.3348], ["O", 0.4488, 0.9416, 0.8252], ["O", 0.0114, 0.9077, 0.7802], ["O", 0.4751, 0.3504, 0.8014], ["Si", 0.68, 0.7545, 0.3763], ["Si", 0.207, 0.1425, 0.596], ["O", 0.1216, 0.0654, 0.701], ["O", 0.9206, 0.6727, 0.8073], ["O", 0.5974, 0.0913, 0.4246], ["La", 0.7579, 0.9387, 0.4885], ["O", 0.3077, 0.4988, 0.8565], ["O", 0.6185, 0.9749, 0.6312], ["La", 0.1076, 0.0102, 0.353], ["O", 0.1452, 0.2516, 0.8975], ["O", 0.3474, 0.799, 0.4585], ["La", 0.6668, 0.0341, 0.3596], ["Si", 0.228, 0.5556, 0.6264], ["O", 0.6739, 0.5869, 0.7299], ["O", 0.242, 0.186, 0.8125], ["O", 0.2453, 0.5443, 0.6867], ["O", 0.467, 0.054, 0.6787], ["O", 0.6732, 0.8628, 0.4062], ["O", 0.1285, 0.7919, 0.7241], ["O", 0.0043, 0.8212, 0.4155], ["O", 0.6726, 0.3833, 0.2573], ["O", 0.3254, 0.5906, 0.309], ["O", 0.8811, 0.1595, 0.6797], ["La", 0.1979, 0.3704, 0.5494], ["Si", 0.0407, 0.8285, 0.4744], ["O", 0.3907, 0.1337, 0.753], ["Si", 0.1312, 0.4778, 0.4592], ["O", 0.657, 0.4268, 0.6029], ["O", 0.8033, 0.828, 0.3398], ["O", 0.0977, 0.1774, 0.6116], ["O", 0.6905, 0.6504, 0.4108], ["O", 0.0002, 0.6845, 0.4895], ["La", 0.9236, 0.6596, 0.7135], ["Si", 0.9959, 0.2402, 0.46], ["O", 0.872, 0.3642, 0.3897], ["Si", 0.9152, 0.7981, 0.8219], ["O", 0.7292, 0.3208, 0.8204], ["O", 0.9928, 0.3672, 0.4899], ["N", 0.9582, 0.0855, 0.7571], ["O", 0.5955, 0.4528, 0.3511], ["O", 0.2858, 0.2234, 0.3516], ["N", 0.5145, 0.776, 0.5116], ["Si", 0.835, 0.8993, 0.284], ["O", 0.7749, 0.9978, 0.2771], ["La", 0.6828, 0.7822, 0.7391], ["Si", 0.7733, 0.313, 0.7647], ["O", 0.1467, 0.399, 0.781], ["O", 0.099, 0.429, 0.6086], ["La", 0.1245, 0.2559, 0.6978], ["La", 0.0206, 0.0783, 0.8457], ["O", 0.1985, 0.9095, 0.4794], ["La", 0.6906, 0.5685, 0.2784], ["O", 0.8344, 0.3787, 0.5681], ["La", 0.0069, 0.5891, 0.5652], ["La", 0.6408, 0.0708, 0.8242], ["Si", 0.6868, 0.5646, 0.5748], ["O", 0.8825, 0.6276, 0.3108], ["O", 0.6045, 0.2581, 0.5324], ["O", 0.4295, 0.9843, 0.5881], ["O", 0.1063, 0.5681, 0.4232], ["N", 0.0024, 0.1465, 0.5043], ["O", 0.3277, 0.3126, 0.7252], ["O", 0.195, 0.6231, 0.8168], ["Si", 0.712, 0.2847, 0.2771], ["Si", 0.9956, 0.9791, 0.7311], ["O", 0.3743, 0.6038, 0.7695], ["Si", 0.0811, 0.0678, 0.4973], ["Si", 0.927, 0.1272, 0.2825], ["O", 0.6385, 0.1915, 0.7427], ["Si", 0.3678, 0.6619, 0.7153], ["O", 0.7066, 0.9963, 0.7522], ["O", 0.6527, 0.1979, 0.619], ["O", 0.3505, 0.7823, 0.7192], ["O", 0.78, 0.9164, 0.5758], ["La", 0.6934, 0.5028, 0.8083], ["O", 0.103, 0.7037, 0.3431], ["La", 0.5086, 0.457, 0.6728], ["O", 0.4965, 0.6858, 0.6879], ["Si", 0.8434, 0.1142, 0.737], ["O", 0.6293, 0.2014, 0.3251], ["O", 0.7774, 0.7837, 0.2462], ["La", 0.7534, 0.2675, 0.4661], ["O", 0.831, 0.4441, 0.7364], ["O", 0.3769, 0.623, 0.4215], ["O", 0.7039, 0.4444, 0.4349], ["O", 0.4842, 0.8346, 0.3262], ["La", 0.9321, 0.5961, 0.4036], ["O", 0.3439, 0.5443, 0.6016], ["O", 0.2789, 0.9965, 0.3861], ["La", 0.288, 0.7394, 0.3789], ["O", 0.8652, 0.3589, 0.2926], ["Si", 0.3797, 0.6866, 0.4778], ["La", 0.1066, 0.466, 0.2534], ["O", 0.2097, 0.1507, 0.5329], ["O", 0.218, 0.6782, 0.6126], ["La", 0.5509, 0.7587, 0.5949], ["O", 0.587, 0.5116, 0.8805], ["O", 0.342, 0.2713, 0.6041], ["O", 0.5162, 0.7068, 0.2471], ["La", 0.4517, 0.3109, 0.5146], ["O", 0.658, 0.64, 0.6186], ["La", 0.9299, 0.8519, 0.5988], ["O", 0.472, 0.4159, 0.4313], ["O", 0.0145, 0.7224, 0.6306], ["O", 0.8335, 0.6431, 0.5621], ["La", 0.3073, 0.4212, 0.3772], ["O", 0.8594, 0.154, 0.4341], ["La", 0.2354, 0.8636, 0.6522], ["La", 0.469, 0.2161, 0.3743], ["O", 0.5471, 0.3051, 0.6907], ["Si", 0.9299, 0.3328, 0.3425], ["H", 0.6061, 0.1333, 0.2169], ["H", 0.6059, 0.7589, 0.24], ["H", 0.7257, 0.1205, 0.2354], ["H", 0.0533, 0.8672, 0.2494], ["H", 0.7896, 0.0195, 0.8988], ["H", 0.0624, 0.3852, 0.7849], ["H", 0.6264, 0.5844, 0.9016], ["H", 0.1245, 0.317, 0.9025]]}, "structure_after_r2scan": {"lattice_angstrom": [[12.271, 0.0, 0.0], [-6.135, 10.627, 0.0], [0.0, 0.0, 26.922]], "sites_fractional": [["Mo", 0.1776, 0.7062, 0.061], ["Te", 0.846, 0.3714, 0.9948], ["Te", 0.8455, 0.3698, 0.1298], ["Mo", 0.3462, 0.038, 0.0608], ["Te", 0.0107, 0.7026, 0.9936], ["Te", 0.0134, 0.7071, 0.1288], ["Mo", 0.177, 0.2029, 0.061], ["Te", 0.844, 0.869, 0.9928], ["Te", 0.8458, 0.8712, 0.1277], ["Mo", 0.3476, 0.5384, 0.0609], ["Te", 0.0086, 0.2024, 0.9951], ["Te", 0.0097, 0.2, 0.1278], ["Mo", 0.5082, 0.8678, 0.0594], ["Te", 0.1775, 0.5366, 0.9949], ["Te", 0.1797, 0.5384, 0.1265], ["Mo", 0.5141, 0.3701, 0.063], ["Te", 0.1783, 0.0376, 0.9937], ["Te", 0.1776, 0.0361, 0.1273], ["Mo", 0.6791, 0.7052, 0.0609], ["Te", 0.3481, 0.3701, 0.9969], ["Te", 0.3443, 0.3701, 0.1284], ["Mo", 0.8437, 0.0345, 0.0603], ["Te", 0.5122, 0.7027, 0.9929], ["Te", 0.5126, 0.7056, 0.1269], ["Mo", 0.6791, 0.2055, 0.0618], ["Te", 0.3425, 0.8705, 0.9931], ["Te", 0.3456, 0.8713, 0.1276], ["Mo", 0.8488, 0.5381, 0.0626], ["Te", 0.5134, 0.2059, 0.9947], ["Te", 0.5122, 0.2023, 0.1292], ["Mo", 0.0105, 0.8693, 0.0601], ["Te", 0.6816, 0.5366, 0.9963], ["Te", 0.6809, 0.5402, 0.129], ["Mo", 0.0096, 0.3684, 0.0618], ["Te", 0.6769, 0.0378, 0.994], ["Te", 0.6761, 0.0329, 0.126], ["Si", 0.2723, 0.0322, 0.4471], ["O", 0.8597, 0.2374, 0.7693], ["Si", 0.4608, 0.686, 0.306], ["O", 0.1608, 0.0785, 0.4437], ["Si", 0.545, 0.0451, 0.6293], ["Si", 0.693, 0.3131, 0.5832], ["La", 0.2628, 0.8206, 0.7916], ["N", 0.9768, 0.0201, 0.2996], ["O", 0.813, 0.0443, 0.867], ["Si", 0.3567, 0.2396, 0.77], ["N", 0.2351, 0.5614, 0.5054], ["La", 0.8302, 0.12, 0.5969], ["O", 0.7702, 0.7594, 0.8122], ["O", 0.067, 0.6159, 0.2524], ["Si", 0.5147, 0.1718, 0.7168], ["Si", 0.2386, 0.5263, 0.81], ["La", 0.3659, 0.366, 0.8702], ["O", 0.9821, 0.2265, 0.2476], ["Si", 0.6195, 0.4919, 0.4151], ["O", 0.7098, 0.0798, 0.5213], ["O", 0.1646, 0.9956, 0.6087], ["O", 0.0679, 0.8365, 0.2727], ["O", 0.5415, 0.6477, 0.3454], ["O", 0.8939, 0.8615, 0.6962], ["N", 0.1458, 0.349, 0.4377], ["N", 0.9873, 0.9085, 0.5087], ["Si", 0.0306, 0.6912, 0.2916], ["N", 0.4131, 0.1408, 0.4655], ["O", 0.065, 0.4023, 0.3341], ["O", 0.9727, 0.876, 0.8724], ["N", 0.6925, 0.1812, 0.2274], ["O", 0.5832, 0.5197, 0.5347], ["La", 0.4791, 0.985, 0.5022], ["O", 0.8702, 0.173, 0.3337], ["O", 0.4524, 0.9418, 0.8282], ["O", 0.0122, 0.907, 0.7808], ["O", 0.479, 0.3475, 0.8006], ["Si", 0.6665, 0.741, 0.3795], ["Si", 0.205, 0.1399, 0.5974], ["O", 0.1304, 0.0676, 0.7025], ["O", 0.9215, 0.6712, 0.8075], ["O", 0.598, 0.0913, 0.4235], ["La", 0.7643, 0.9389, 0.4876], ["O", 0.2867, 0.4897, 0.8591], ["O", 0.6198, 0.9686, 0.6313], ["La", 0.1189, 0.9956, 0.352], ["O", 0.1501, 0.2428, 0.8994], ["O", 0.3483, 0.7984, 0.4581], ["La", 0.6522, 0.0231, 0.3576], ["Si", 0.2326, 0.5544, 0.6259], ["O", 0.6818, 0.5847, 0.7301], ["O", 0.2438, 0.188, 0.8106], ["O", 0.2443, 0.5366, 0.6863], ["O", 0.4711, 0.049, 0.6803], ["O", 0.6696, 0.8596, 0.4054], ["O", 0.1329, 0.7958, 0.7239], ["O", 0.0064, 0.8205, 0.4153], ["O", 0.664, 0.3815, 0.2568], ["O", 0.3175, 0.5707, 0.3078], ["O", 0.8808, 0.1587, 0.6806], ["La", 0.1977, 0.3683, 0.5484], ["Si", 0.041, 0.8254, 0.4746], ["O", 0.3919, 0.1302, 0.753], ["Si", 0.1331, 0.478, 0.4587], ["O", 0.6607, 0.4217, 0.6033], ["O", 0.7792, 0.7955, 0.338], ["O", 0.0981, 0.1787, 0.6125], ["O", 0.6848, 0.6478, 0.4176], ["O", 0.0025, 0.6812, 0.4884], ["La", 0.9298, 0.6565, 0.7135], ["Si", 0.9992, 0.2393, 0.46], ["O", 0.8593, 0.3606, 0.3883], ["Si", 0.9165, 0.7966, 0.8222], ["O", 0.7316, 0.318, 0.8227], ["O", 0.9925, 0.3665, 0.4884], ["N", 0.9616, 0.0839, 0.7562], ["O", 0.6071, 0.4554, 0.3559], ["O", 0.2956, 0.219, 0.3536], ["N", 0.5117, 0.7737, 0.513], ["Si", 0.8348, 0.888, 0.2875], ["O", 0.7672, 0.9788, 0.2773], ["La", 0.6896, 0.7814, 0.7381], ["Si", 0.7747, 0.309, 0.7668], ["O", 0.1315, 0.3904, 0.7817], ["O", 0.1009, 0.4331, 0.6066], ["La", 0.1279, 0.2566, 0.699], ["La", 0.0235, 0.0763, 0.8448], ["O", 0.1985, 0.9068, 0.4819], ["La", 0.6918, 0.5703, 0.2806], ["O", 0.8385, 0.3721, 0.5682], ["La", 0.0146, 0.5822, 0.564], ["La", 0.6452, 0.0679, 0.827], ["Si", 0.6913, 0.5597, 0.5754], ["O", 0.8852, 0.6174, 0.3112], ["O", 0.6075, 0.2509, 0.534], ["O", 0.4331, 0.9848, 0.5891], ["O", 0.1043, 0.5623, 0.4205], ["N", 0.0035, 0.1445, 0.5045], ["O", 0.3334, 0.3138, 0.7243], ["O", 0.1839, 0.6188, 0.816], ["Si", 0.7035, 0.2815, 0.2748], ["Si", 0.0017, 0.9792, 0.7306], ["O", 0.3602, 0.5877, 0.7715], ["Si", 0.0823, 0.0652, 0.4975], ["Si", 0.9143, 0.1136, 0.2862], ["O", 0.6401, 0.188, 0.745], ["Si", 0.3654, 0.6509, 0.7172], ["O", 0.7093, 0.9924, 0.7529], ["O", 0.6579, 0.1941, 0.6208], ["O", 0.3514, 0.7735, 0.7206], ["O", 0.7822, 0.9124, 0.5753], ["La", 0.6973, 0.5011, 0.8081], ["O", 0.1098, 0.723, 0.3429], ["La", 0.5135, 0.4542, 0.6727], ["O", 0.4958, 0.6731, 0.6915], ["Si", 0.8451, 0.1112, 0.7377], ["O", 0.6188, 0.1922, 0.3213], ["O", 0.8085, 0.7847, 0.246], ["La", 0.7573, 0.2656, 0.4673], ["O", 0.8326, 0.4403, 0.7386], ["O", 0.3713, 0.6163, 0.424], ["O", 0.7096, 0.4461, 0.4405], ["O", 0.4754, 0.8183, 0.3237], ["La", 0.9302, 0.5939, 0.4027], ["O", 0.347, 0.5394, 0.6016], ["O", 0.2894, 0.991, 0.3901], ["La", 0.2847, 0.7355, 0.3796], ["O", 0.856, 0.3547, 0.2905], ["Si", 0.3766, 0.6847, 0.4793], ["La", 0.1027, 0.4525, 0.2549], ["O", 0.2088, 0.1486, 0.5339], ["O", 0.2312, 0.6818, 0.6127], ["La", 0.5527, 0.7538, 0.5941], ["O", 0.5853, 0.5238, 0.8771], ["O", 0.342, 0.2663, 0.6057], ["O", 0.5236, 0.6841, 0.2518], ["La", 0.4537, 0.3048, 0.5191], ["O", 0.6701, 0.641, 0.6193], ["La", 0.9273, 0.8411, 0.598], ["O", 0.4739, 0.4087, 0.4345], ["O", 0.0194, 0.7156, 0.6301], ["O", 0.8369, 0.6348, 0.5607], ["La", 0.3128, 0.4137, 0.3794], ["O", 0.8649, 0.1543, 0.4329], ["La", 0.2377, 0.8631, 0.6511], ["La", 0.4771, 0.2166, 0.3781], ["O", 0.5509, 0.3007, 0.691], ["Si", 0.9144, 0.3254, 0.3412], ["H", 0.6079, 0.1023, 0.2235], ["H", 0.5953, 0.7612, 0.2402], ["H", 0.7604, 0.1574, 0.2266], ["H", 0.0088, 0.8404, 0.2497], ["H", 0.7854, 0.9807, 0.8926], ["H", 0.0445, 0.3699, 0.7852], ["H", 0.6202, 0.6094, 0.8884], ["H", 0.1406, 0.3166, 0.9002]]}, "definitions": "The barrier for holes is the channel's valence edge less the insulator's, and that for electrons is the insulator's conduction edge less the channel's. By our own rule, the glass's valence edge passes over one filled level for every 20 anions, which in oxides usually puts it 0.2 to 0.7 eV under the highest, and with nitrogen can put it further. Its conduction edge passes over up to as many empty levels that are spread over fewer than ten atoms.", "run_times": ["r²SCAN and HSE06 on the channel in our DFT code, 2 runs (3 to 12 atoms): 17 to 235 s each on 16 vCPUs (AMD EPYC, Intel Xeon).", "melt, quench and vibrations of the glass with PET-MAD, 6 runs (101 atoms): 1,865 to 2,825 s each on 4 vCPUs (AMD EPYC).", "r²SCAN relaxation of the glass in our DFT code, 6 runs (101 atoms): 283 to 578 s each on 16 vCPUs (AMD EPYC, Intel Xeon).", "levels of the glass in our DFT code, once with HSE06 and twice with dielectric-dependent PBE0, 6 runs (101 atoms): 199 to 437 s each on 16 vCPUs (AMD EPYC, Intel Xeon).", "melt and quench of the film with PET-MAD, 16 runs (156 atoms): 2,426 to 2,718 s each on 4 vCPUs (AMD EPYC).", "relaxation of the sheet on the film with PET-MAD and D3, 16 runs (192 atoms): 566 to 838 s each on 4 vCPUs (AMD EPYC).", "r²SCAN+rVV10 relaxation of the stack in our DFT code, 16 runs (192 atoms): 123 to 572 s each on 16 vCPUs (AMD EPYC, Intel Xeon)."]}